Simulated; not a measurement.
{"formula": "LaAlO3", "space_group": "R-3c", "property": "a first look at the mean thermal expansion and, from orthorhombic up, each axis's", "method": {"name": "quasi-harmonic phonons in a learned potential, starting from the crystal as relaxed in r²SCAN", "program": "the learned potential PET-MAD", "settings": {"potential": "PET-MAD"}, "run_in": "PET-MAD", "by_quantity": ["bulk modulus: PET-MAD, Reuss's bound at 300 K, on a structure that the potential relaxed and DFT didn't", "Grüneisen parameter: PET-MAD, quasi-harmonic to first order, on a structure that the potential relaxed and DFT didn't, at 300 K", "heat capacity: PET-MAD, quasi-harmonic to first order, at constant pressure, on a structure that the potential relaxed and DFT didn't, at 300 K", "linear thermal expansion: PET-MAD, quasi-harmonic to first order, on a structure that the potential relaxed and DFT didn't, at 300 K; a mean over directions", "mean linear thermal expansion: PET-MAD, quasi-harmonic to first order, on a structure that the potential relaxed and DFT didn't; a mean over directions"], "in_general": "The potential, not DFT, relaxes the crystal, whose phonons are calculated with it pulled and pushed. Grüneisen's relation gives the expansion, at the volume of 0 K. A potential's phonons can change erratically with strain. Which axis expands most is often wrong. The potential gives the forces and stresses. Our own scripts relax the crystal and take its compliance and force constants by finite differences, phonopy interpolates those, and the scripts sum over the modes.", "caveats": ["The phonons are on a dense mesh, with the crystal pulled and pushed a little. The axes are those of its cell in R-3c, with a = 5.35 and c = 13.08 Å. The values along them are very unsure: the length of our pulls alone can part two equivalent directions by 10 × 10⁻⁶/K, as it did when hcp Zr was treated as orthorhombic. It leaves out electrons, spins, defects, melting and other changes of phase, and any anharmonicity beyond the modes' shift with strain.", "This first-order formula was chosen here over the full quasi-harmonic one because it matched measured expansions better, and this crystal may have been among those compared."]}, "structure": {"cell": {"a": 5.368, "c": 13.11}, "sites": [["La", "6a", 0, 0, 0.25], ["Al", "6b", 0, 0, 0], ["O", "18e", 0.4704, 0, 0.25]], "relaxed_in": "r²SCAN", "starting_structure": "a measured one from the Crystallography Open Database"}, "values": {"mean_linear_thermal_expansion_at_300_K_by_a_learned_potential_in_10⁻⁶/K": 10.0, "mean_linear_thermal_expansion_from_300_to_1000_K_by_a_learned_potential_in_10⁻⁶/K": 11.9, "mean_Grüneisen_parameter_at_300_K_by_a_learned_potential": 1.82, "thermal_pressure_coefficient_at_300_K_by_a_learned_potential_in_MPa/K": 5.28, "Reuss_bulk_modulus_at_300_K_by_a_learned_potential_in_GPa": "172.6 (and 183.7 at 0 K without vibrations)", "heat_capacity_at_constant_pressure_at_300_K_by_a_learned_potential_in_J/(K·mol_of_atoms)": 19.3, "thermal_expansion_along_a_at_300_K_by_a_learned_potential_in_10⁻⁶/K": 9.0, "thermal_expansion_along_b_at_300_K_by_a_learned_potential_in_10⁻⁶/K": 9.0, "thermal_expansion_along_c_at_300_K_by_a_learned_potential_in_10⁻⁶/K": 11.9}, "notes_on_the_results": {"notes": ["Thermal expansion, quasi-harmonic to first order, in the learned potential PET-MAD, which learned r²SCAN. The potential itself relaxed the crystal, to 10.81 Å³ per atom, and every value here is for that structure, which DFT didn't relax. The phonons are on a dense mesh, with the crystal pulled and pushed a little. The axes are those of its cell in R-3c, with a = 5.35 and c = 13.08 Å. The values along them are very unsure: the length of our pulls alone can part two equivalent directions by 10 × 10⁻⁶/K, as it did when hcp Zr was treated as orthorhombic. It leaves out electrons, spins, defects, melting and other changes of phase, and any anharmonicity beyond the modes' shift with strain.", "At 300 K the mean linear coefficient is 10.0 × 10⁻⁶/K: 9.0 across c and 11.9 along c. The mean coefficient is 4.4 at 100 K, 7.9 at 200 K, 11.0 at 400 K, 11.6 at 500 K, 12.2 at 700 K, 12.6 at 1000 K and 12.7 at 1300 K, and averages 11.9 from 300 to 1000 K. The modes and the stiffness are kept as at 0 K, so a real crystal's coefficient usually rises further when hot.", "At 300 K the coefficient is the mean Grüneisen parameter, 1.82, times the heat capacity, 2.89 J/(K cm³), over three times the bulk modulus, 176.5 GPa by Reuss's bound, all at the volume that zero-point motion gives at 0 K. The first two multiply to the thermal pressure coefficient, by which the pressure rises at fixed volume: 5.28 MPa/K.", "The lowest third of the modes, at 149 cm⁻¹ on average and with 58% of their kinetic energy on La, have a Grüneisen parameter of 2.19, and add 5.0 × 10⁻⁶/K to the mean coefficient. For the middle third (363 cm⁻¹, 68% on O) those are 1.36 and 2.5, and for the highest (577 cm⁻¹, 76% on O) 1.86 and 2.4.", "If the cell were held, the thermal pressure would grow by 4.92 across c and 6.04 along c, in MPa/K. The compliances that turn that into strain, at the volume of 0 K, are S₁₁ + S₁₂ = 2.39, S₁₃ = −0.46 and S₃₃ = 2.71 per TPa.", "Zero-point motion changes the static crystal's volume by +0.96%, and warming to 300 K by a further +0.52%. That takes the bulk modulus from the static crystal's 183.7 GPa to 172.6. The heat capacity at 300 K is 19.0 J/(K·mol of atoms) at constant volume, and 19.3 at constant pressure."]}, "run_times": {"this_calculation": ["The learned potential PET-MAD, relaxation (10 atoms): 15 s on 4 vCPUs (AMD EPYC).", "The learned potential PET-MAD, relaxation, and quasi-harmonic phonons in supercells (10-atom unit cell): 91 s on 4 vCPUs (AMD EPYC).", "Together these used 7.1 vCPU-minutes."]}}